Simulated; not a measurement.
{"formula": "TeO2", "space_group": "P2_12_12_1", "property": "point defect", "of": {"defect": "F on O's site", "site": ["O", "4a", 0.1712, 0.2464, 0.2246]}, "method": {"name": "DD-RSH-CAM supercell at one k-point, with the atoms held where r²SCAN left them after a search in PBEsol, and corrected for its size", "program": "VASP 6.6.1, with our DFT code for the band gap and the permittivities, and pydefect 0.10.1 for the correction", "known_error": "Seventeen donors' levels were 0.19 eV from measured ones on average, but the six deeper than 0.1 eV were 0.4 off and the worst 1.7."}, "notes": ["Charges from +1 to −1 were calculated, in a supercell of 48 atoms whose images lie 9.8 Å apart. There, at one mean-value k-point, away from Γ, VASP relaxed eleven defect structures with PBEsol, and then, with r²SCAN, the best at each charge that the defect held. A relaxation stops, often at its first step in the second functional, once it is predicted to gain under 4 meV more in the first or 8 meV in the second, and that gain is counted. One that runs out of steps may have up to 50 meV left. The size correction (after Kumagai and Oba) uses a static permittivity of 11 to 22 by axis. Of two sites it is on the one that is lowest at a charge of +1, by 0.16 eV in PBEsol. Its other charges were started only there, and on another site its levels may differ.", "Only the nearest neighbours are listed, so longer bonds may be left out.", "In our tests on nine oxides of Zn, Cd or main-group metals, DD-RSH-CAM's gap was always wider than the measured one, by 0.7 eV on average. So this gap may be too wide, and levels may lie nearer one edge or both than is given.", "The remaining notes are on the crystal's structure and ground state.", "The gap in r²SCAN is typically 20 to 30% too narrow, by our tests.", "With spin–orbit coupling a gap in r²SCAN is usually too narrow, so it needn't be nearer the real one than the gap without."], "caution": "Some of these results are doubtful; see the notes after them.", "structure": {"cell": {"a": 4.433, "b": 4.882, "c": 8.785}, "sites": [["Te", "4a", 0.1184, 0.0321, 0.3975], ["O", "4a", 0.1712, 0.2464, 0.2246], ["O", "4a", 0.2252, 0.3572, 0.5397]], "relaxed_in": "r²SCAN", "starting_structure": "a measured one from the Crystallography Open Database"}, "values": {"host_band_gap_eV": 5.17, "stable_charges": [1, -1], "transition_levels": [{"charges": "+1/-1", "above_valence_band_eV": 3.49, "below_conduction_band_eV": 1.68}]}, "ground_state": {"method": "r²SCAN", "program": "our DFT code", "energy_above_hull_meV_per_atom": 0, "magnetic_order": "none"}, "notes_on_the_results": {"notes": ["VASP then ran DD-RSH-CAM on three of the defect's structures and on the perfect cell, with the atoms held. Those are the states that were stable in r²SCAN or might become so, and the hybrid hasn't tested any other charge. The valence-band top is the perfect cell's highest level, moved by r²SCAN's step from its k-point to the true top, and the gap of 5.2 eV is DD-RSH-CAM's by our DFT code. These values leave out spin–orbit coupling, which narrows the ground state's gap by 0.13 eV. DD-RSH-CAM's share of exact exchange falls from 100% at short range to 22% at long range, which is the inverse of the crystal's electronic permittivity, and is half way between at 0.4 Å.", "As the Fermi level rises through the gap, the defect's charge goes from +1 to −1. (+1/−1) lies 3.49 eV above the valence-band top and 1.68 eV below the conduction-band bottom. It takes more than one electron at once (negative U), and there the charge 0 lies 0.25 eV higher.", "Counting from the valence-band top, the study from r²SCAN's energies, in HSE06's gap of 4.2 eV, has (+1/−1) at 2.75 eV. That puts (+1/−1) 1.50 eV below HSE06's conduction-band bottom.", "At a charge of +1, it has 1 Te at 1.93 Å, where O had 2 Te at 1.86 to 2.18 Å. At a charge of −1, it has 3 Te at 2.35 to 2.85 Å and 3 O at 2.75 to 2.81 Å, where O had 2 Te at 1.86 to 2.18 Å and 1 O at 2.57 Å, and lies 1.5 Å off the site.", "At a charge of +1, DD-RSH-CAM leaves a force of 1.0 eV/Å, net of any in the perfect cell, on an atom, so that state might gain up to some tenths of an eV by relaxing."]}, "run_times": {"this_property": ["Our DFT code, r²SCAN DFPT permittivity and Born charges with their ground state (12 atoms, 48 k-points, further k-points of its own for the field's response): 16 s on 16 vCPUs (AMD EPYC).", "Our DFT code, RPA@r²SCAN dielectric matrix at one q-point with its ground state (12 atoms, 4 k-points, 793 empty bands, 150 eV screening cutoff): 25 s on 16 vCPUs (AMD EPYC).", "Our DFT code, DD-RSH-CAM single point (12 atoms, 32 k-points): 30 s on 16 vCPUs (AMD EPYC).", "Our DFT code, DD-RSH-CAM's screened stand-in single point with band energies (12 atoms, 32 k-points, bands at 4 k-points): 52 s on 16 vCPUs (AMD EPYC).", "Our DFT code, r²SCAN single point (12 atoms, 48 k-points): 8 s on 4 vCPUs (AMD EPYC).", "Our DFT code, HSE06 single point with band energies (12 atoms, 32 k-points, bands at 4 k-points): 43 s on 16 vCPUs (AMD EPYC).", "Our DFT code, r²SCAN single point with band energies (12 atoms, 108 k-points, bands at 4 k-points): 9 s on 4 vCPUs (AMD EPYC).", "Our DFT code, r²SCAN DFPT Γ-point phonons, permittivity and Born charges with their ground state (12 atoms, 48 k-points, further k-points of its own for the field's response): 21 s on 16 vCPUs (AMD EPYC).", "pydefect, finite-size charge corrections, 12 runs: 2 to 3 s each on 4 vCPUs, summing to 27 s.", "Its runs, timed or not, include those on the perfect crystal, and the semilocal search for the defect's structures."]}}